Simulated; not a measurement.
{"fragment": "NbI5", "formula": "NbI5", "face": "NbSi₂(10-12)", "about": "Part of a network of reactions for the thermal atomic layer deposition of NbSi2 on itself. The slab was cut from the crystal at rev-vdW-DF2's lattice (a = 4.810, c = 6.607 Å), and is 7.6 Å thick, with its lowest 52% of atoms held and Si outermost. In rev-vdW-DF2 it had the lowest surface energy, by only 1 to 3%, of 24 endings of 6 low-index faces that aren't polar, each in its smallest cell, at chemical potentials midway between those of the film's equilibria with its two neighbouring solids. In rev-vdW-DF2's tests of this slab with Cl, CO and an adatom, a finer k-mesh than the energies' moved an energy of adsorption by up to 0.006 eV (0.5%), a wider cell (where the site was the same) by 0.01 eV (1.0%), and more held layers by 0.03 eV (2.5%), where the percentages are of those energies' mean size.", "method": "Plane-wave PAW DFT. rev-vdW-DF2 made the structures and vibrations, from starts that learned potentials proposed, and r²SCAN+rVV10, optB88-vdW and RPBE are single points on those structures. optB88-vdW is close kin to rev-vdW-DF2, so their agreement shows little, and RPBE has no dispersion, so it binds large fragments too weakly. A star marks what is adsorbed. Each fragment is alone in its cell on a clean face, where a film that grows is crowded and rough. Energies are electronic, with no zero-point energy unless they say so. The slab is Nb27Si60, with its lowest 45 atoms held, in a cell of 1.53 nm² by 25 Å, with a dipole correction. Its k-mesh is 2×2 shifted for structures and 3×3 shifted for energies, which are extrapolated from a Gaussian smearing of 0.2 eV. Each energy had a search for lower electronic states. rev-vdW-DF2's also tested for a magnet, and the other methods have spin only where it found one. Free molecules and solids were relaxed in rev-vdW-DF2 too, in cells and meshes of their own, and each method has one cutoff for them and the slab. Atoms count as bonded within 1.22 times the sum of their covalent radii plus 0.1 Å, and hollows of different stacking aren't told apart. Wavenumbers are with the slab held still, so by the reduced mass the stretch of a bond to one of its atoms is too low, by up to about half where that atom is much the lighter.", "search": "The learned potential PET-MAD relaxed 112 starts, which were made by bringing the free molecule down onto the face, and as that could put its centre on the slab, 72 more that were docked. It then tried 96 changes to the lowest. Another learned potential relaxed 144 more starts. DFT relaxed 6 of the proposed structures.", "known_errors": ["Against 9 binding energies of H, O and small molecules on Ru, Rh and Ir, derived from measurements, the mean absolute error was 0.33 eV (29% of the mean size) in rev-vdW-DF2, 0.49 (43%) in r²SCAN+rVV10, 0.33 (29%) in optB88-vdW and 0.29 (25%) in RPBE. In rev-vdW-DF2, all of them were too strong. RPBE's error is mostly that of NH₃ and two alkanes, which it binds too weakly or not at all. In rev-vdW-DF2, 7 differences between them of over 0.2 eV (0.61 on average) were 25% off, and 100% had the right sign. So rev-vdW-DF2 missed our pass mark (0.2 eV and 25%, with differences under 50% off and 85% right in sign). Trends between faces are barely tested. No measured case had a halogen, a precursor or a large ligand, or was on Mo or a compound.", "In all 26 whole reactions that were checked against tabulated enthalpies (of metal halides, carbonyls and RuO₄), all four methods put the way from the gaseous precursor to the film too far uphill, by a mean 1.6 to 1.9 eV a molecule (47% to 57% of the mean size). Their spread doesn't show this error, and how it's shared among the steps is unknown.", "A random 75 early fragments were searched again, about three times as hard and from another seed. In rev-vdW-DF2 that found a state over 0.1 eV lower (3% of a mean formation energy) in 6 of them, by at most 0.8 eV. The larger ones among them had had about 50 to 65 starts on PET-MAD, where later ones have 112."], "first_starts_that_became_something_else_on_PET-MAD": {"NbI4* + I*": 19, "NbI3* + 2 I*": 16, "NbI2* + 3 I*": 1}, "adsorption_energy_eV": {"reaction": "NbI5(g) → NbI5*", "rev-vdW-DF2": -3.54, "r²SCAN+rVV10": -3.62, "optB88-vdW": -3.32, "RPBE": -1.53, "range": "2.09 eV, 70% of their mean size (0.30 eV without RPBE)", "signs": "agree"}, "formation_energy_eV": {"reaction": "Nb(solid) + 5 HI(g) → NbI5* + 2.5 H2(g)", "rev-vdW-DF2": -6.83, "r²SCAN+rVV10": -7.14, "optB88-vdW": -6.94, "RPBE": -4.59, "range": "2.55 eV, 40% of their mean size (0.31 eV without RPBE)", "signs": "agree"}, "desorption": {"about": "Whole, by detailed balance with an ideal gas, assuming that every collision sticks with no barrier, on 15 sites a nm². It may react sooner. The adsorbate's atoms vibrate harmonically on a rigid slab, with imaginary modes and those under 50 cm⁻¹ raised to that, which understates the entropy of what is loosely bound.", "°C": [200, 300, 400], "rev-vdW-DF2_zero_point_change_on_adsorbing_eV": 0.01, "free_energy_of_adsorption_at_10_Pa_eV": {"rev-vdW-DF2": [-2.08, -1.79, -1.5], "r²SCAN+rVV10": [-2.16, -1.87, -1.58], "optB88-vdW": [-1.86, -1.57, -1.28], "RPBE": [-0.07, 0.22, 0.51]}, "log10_rate_constant_per_s": {"rev-vdW-DF2": [-18.7, -12.3, -7.9], "r²SCAN+rVV10": [-19.5, -13.0, -8.4], "optB88-vdW": [-16.3, -10.4, -6.2], "RPBE": [2.8, 5.4, 7.2], "range": [22.3, 18.4, 15.6], "range_without_RPBE": [3.2, 2.6, 2.2]}}, "in_rev-vdW-DF2": {"bonded": "Nb to 2 Nb and 4 Si; I to 1 Nb and 1 Si; I to 1 Nb; I to 1 Si (×2)", "bonds_to_the_slab_Å": {"Nb1–Si(s)": [2.55, 2.87, 3.12, 3.27], "Nb1–Nb(s)": [3.37, 3.45], "I2–Nb(s)": [2.85], "I2–Si(s)": [3.08], "I4–Nb(s)": [2.84], "I5–Si(s)": [2.6], "I6–Si(s)": [2.58]}, "own_bonds_Å": {"Nb1–I2": 2.91, "Nb1–I3": 3.0, "Nb1–I4": 2.95, "Nb1–I5": 3.02, "Nb1–I6": 3.06}, "bader_charge_e": -0.67, "bader_charges_e": {"Nb1": 1.14, "I2": -0.33, "I3": -0.44, "I4": -0.32, "I5": -0.36, "I6": -0.37}, "work_function_eV": {"clean": 4.98, "with_it": 5.3}, "d_band_centre_of_the_bonded_atoms_when_clean_eV": 0.64, "largest_move_of_a_slab_atom_Å": 0.52, "wavenumbers_cm-1": "32 33 37 43 65 68 70 75 79 87 91 119 120 124 125 145 178 182", "poses_and_their_eV_above_it_on_the_structures_mesh": [["Nb to 2 Nb and 4 Si; I to 1 Nb and 1 Si; I to 1 Nb; I to 1 Si (×2)", 0.0], ["Nb to 3 Nb and 2 Si; I to 1 Si; I to 2 Nb and 1 Si; I to 1 Nb (×2)", 0.09], ["Nb to 3 Nb and 2 Si; I to 1 Si; I to 2 Nb and 1 Si; I to 1 Nb (×2)", 0.12]], "structure_Å": "Nb1 0.00 0.00 1.41; I2 0.24 2.83 2.05; I3 -0.28 0.18 4.39; I4 -2.77 -0.78 2.08; I5 2.82 0.20 2.48; I6 0.23 -2.87 2.42; Si(s) 0.04 -0.01 -1.46; Nb(s) 0.86 2.58 -0.72; Nb(s) -2.40 -1.03 -0.73; Si(s) 1.84 -1.51 -0.60; Si(s) -0.67 -2.87 0.00; Si(s) -1.61 1.41 0.02; Si(s) 2.83 1.06 0.03"}, "doubts": ["Some of these results are doubtful; see the notes after them."], "notes_on_the_results": {"doubts": ["In DFT 3 of its 6 starts didn't stay whole, and the lowest of those became NbI3* + 2 I*, so this minimum may be a high and short-lived one, whose energy is no guide to how strongly the face binds it."]}, "run_times": ["a search for a fragment's poses with the learned potential PET-MAD (93 atoms): 840 s on 16 vCPUs (AMD EPYC).", "relaxations with a learned potential, and not DFT (93 atoms): 11 s on one shared H100.", "rev-vdW-DF2 relaxation of a slab, 7 runs (87 to 93 atoms): 33 to 442 s each on 16 vCPUs (AMD EPYC, Intel Xeon).", "rev-vdW-DF2 single point on a slab, with a search for lower electronic states, 4 runs (87 to 93 atoms): 16 to 278 s each on 16 vCPUs (AMD EPYC).", "r²SCAN+rVV10 single point on a slab, with a search for lower electronic states, 2 runs (87 to 93 atoms): 89 to 192 s each on 16 vCPUs (AMD EPYC, Intel Xeon).", "optB88-vdW single point on a slab, with a search for lower electronic states, 2 runs (87 to 93 atoms): 48 to 97 s each on 16 vCPUs (AMD EPYC, Intel Xeon).", "RPBE single point on a slab, with a search for lower electronic states, 2 runs (87 to 93 atoms): 24 to 45 s each on 16 vCPUs (AMD EPYC).", "rev-vdW-DF2 force constants of an adsorbate by finite differences in the DFT code (93 atoms): 445 s on 16 vCPUs (AMD EPYC)."]}